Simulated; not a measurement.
{"formula": "Ho2O2(SO4)", "space_group": "C2/c", "property": "dielectric response", "method": {"name": "r²SCAN perturbation theory, at 0 K", "program": "our DFT code", "known_error": "In our tests against measurements, in r²SCAN, electronic permittivities of main-group and closed-shell compounds were typically 4% too high (65 crystals), and static ones under 20 were 4% off (85, mostly measured at room temperature); in oxides with 4f in the core, three electronic ones were within 7% and four static ones under 30 were 1 to 22% off."}, "notes": ["The indices and the reflectance, at normal incidence, hold well below the gap and above the vibrations, and the polarisability is by Clausius and Mossotti's relation. A single permittivity is a mean over directions, and the single index and the reflectance follow from the mean electronic permittivity. The principal indices are listed lowest first, and the birefringence is their spread.", "Tensors have x along a and y in the plane of a and b, and a Born tensor is that of the atom at its site's listed position, with a row for each direction of the field. An element's sites are numbered in the structure's order.", "The listed frequencies are harmonic, at Γ and transverse, with each degenerate set given once. Stability away from Γ wasn't calculated.", "The remaining notes are on the crystal's structure and ground state.", "Ho is calculated as trivalent, with its 4f electrons held in the core, so their moment and levels are left out. Its PAW file is pslibrary's, regenerated with an added f projector that was set by agreement with VASP.", "The gap in r²SCAN is usually too narrow, but the 4f levels that are left out, above all Pr's and Tb's, can really lie inside a wide gap, and make the real one narrower still."], "values": {"static_permittivity": 13.0, "electronic_permittivity": 3.53, "ionic_permittivity": 9.46, "refractive_index": 1.88, "principal_refractive_indices": [1.826, 1.901, 1.906], "birefringence": 0.08, "reflectance_below_the_gap": 0.093, "electronic_polarisability_Å3_per_formula_unit": 11.3, "static_permittivity_tensor": [[10.3, 0, -1.6], [0, 14.7, 0], [-1.6, 0, 14.0]], "electronic_permittivity_tensor": [[3.36, 0, -0.08], [0, 3.63, 0], [-0.08, 0, 3.59]], "born_charges_e": [{"site": "Ho", "mean": 3.83, "tensor": [[3.47, -0.04, -0.16], [-0.05, 4.04, -0.22], [-0.17, -0.01, 3.99]]}, {"site": "S", "mean": 3.89, "tensor": [[3.88, 0, 0.01], [0, 3.9, 0], [0.04, 0, 3.89]]}, {"site": "O1", "mean": -1.72, "tensor": [[-1.6, -0.23, 0.13], [-0.23, -1.62, 0.68], [0.13, 0.74, -1.93]]}, {"site": "O2", "mean": -1.67, "tensor": [[-2.01, 0.66, -0.26], [0.6, -1.6, 0.23], [-0.26, 0.24, -1.39]]}, {"site": "O3", "mean": -2.39, "tensor": [[-1.8, -0.11, 0.29], [-0.06, -2.77, -0.1], [0.29, 0, -2.61]]}], "infrared_active_frequencies_cm-1": [77, 102, 131, 132, 173, 177, 193, 219, 222, 324, 369, 414, 423, 473, 491, 498, 551, 598, 610, 650, 995, 1050, 1118, 1181], "permittivity_that_each_adds": [0.79, 0.76, 1.2, 1.47, 1.42, 0.11, 0.0, 0.14, 0.1, 1.02, 1.1, 0.24, 0.37, 0.0, 0.0, 0.21, 0.01, 0.05, 0.04, 0.04, 0.01, 0.14, 0.12, 0.11], "other_optical_frequencies_cm-1": [94, 110, 127, 130, 163, 172, 175, 194, 198, 198, 205, 274, 359, 387, 456, 483, 495, 504, 510, 536, 601, 643, 647, 1007, 1119, 1144, 1179], "highest_polar_longitudinal_frequency_cm-1": 1244}, "structure": {"cell": {"a": 13.266, "b": 4.13, "c": 7.959, "beta": 108.04}, "sites": [["Ho", "8f", 0.1718, 0.0098, 0.0847], ["S", "4e", 0, 0.4449, 0.25], ["O", "8f", 0.0003, 0.2313, 0.4007], ["O", "8f", 0.0957, 0.3537, 0.7989], ["O", "8f", 0.245, 0.4801, 0.6229]], "relaxed_in": "r²SCAN", "starting_structure": "a calculated one from the Open Quantum Materials Database"}, "ground_state": {"method": "r²SCAN", "program": "our DFT code", "energy_above_hull_meV_per_atom": 0, "magnetic_order_without_4f_moments": "none"}, "notes_on_the_results": {"notes": ["Of the 9.46 that the ions add to the mean permittivity, 1.47 comes from the vibration at 132 cm⁻¹ (kinetic energy 44% O, 37% Ho and 18% S), 1.42 from that at 173 cm⁻¹ (56% O, 23% Ho and 21% S) and 1.20 from that at 131 cm⁻¹ (49% O, 35% Ho and 16% S). The lowest vibration that adds 0.1 or more is at 77 cm⁻¹ (78% Ho and 17% O), and adds 0.79. The polar vibrations' mean frequency, weighted by what each adds and taken over inverse squares, is 147 cm⁻¹.", "The lowest optical vibration's kinetic energy is 78% Ho and 17% O, and the highest one's 56% O and 44% S.", "The structure's symmetry forbids piezoelectricity."]}, "run_times": {"this_property": ["Our DFT code, r²SCAN DFPT Γ-point phonons, permittivity and Born charges with their ground state (18 atoms, 60 k-points): 9.3 min on 16 vCPUs (Intel Xeon)."]}}